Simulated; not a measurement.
{"formula": "Sc3CoNi", "space_group": "Pmmn", "property": "magnetic ground state among collinear orders", "method": {"name": "r²SCAN", "program": "dft", "known_error": "On metals of V to Ni other than oxides and halides in our tests, it told rightly whether a magnet has a net moment or is an antiferromagnet in 82 of 96, made strong magnets' net moments 14% too large on average, and gave moments to 13 of 22 that have no magnetic order. Its competing phases and elements may have used any of our builds. Put on one zero, their energies agreed within 0.13 meV per atom in nine of ten, but about one magnetic run in fifty ended in another state."}, "notes": ["The moments are spins alone, and a site's is that within a sphere whose radius is about 0.4 of its atom's shortest bond.", "A label such as Sc2 counts that element's sites, in the structure's order.", "r²SCAN puts the magnetic metals Cr, Fe and Co too low in energy beside many of their compounds, so one that has been made can seem unstable, most of all where that element is among its competing phases.", "Plain r²SCAN's moments in the antiferromagnetic metals that we tested were about right where the measured ones are large, but 1 to 2 μB too high where those are about 2 μB or less. Plain r²SCAN also gives moments, small or large, to many metals that have no magnetic order."], "caution": "Some of these results are doubtful; see the notes after them.", "structure": {"origin_choice": 2, "cell": {"a": 4.19, "b": 7.733, "c": 5.455}, "sites": [["Sc", "2a", 0.25, 0.25, 0.2534], ["Sc", "4e", 0.25, 0.0459, 0.7447], ["Co", "2b", 0.25, 0.75, 0.4562], ["Ni", "2b", 0.25, 0.75, 0.0327]], "relaxed_in": "r²SCAN", "starting_structure": "a calculated one from the Alexandria database"}, "values": {"magnetic_order": "antiferromagnetic", "kind_of_order_is_decided_in_this_method": true, "net_moment_μB_per_formula_unit": 0.0, "site_moments_μB": {"Sc2": [0.1, -0.1], "Co": [0.94, -0.94], "Ni": [0.2, -0.2]}, "list_of_orders": [{"order": "the ground state's order (spins opposed in all of the Co–Co pairs at 4.19 Å, half at 4.41 Å and all at 5.42 Å)", "energy_meV_per_magnetic_atom": -45}, {"order": "spins opposed in none of the Co–Co pairs at 4.19 Å, all at 4.41 Å and none at 5.42 Å (0.7 μB on Co)", "energy_meV_per_magnetic_atom": -7.1}, {"order": "spins opposed in none of the Co–Co pairs at 4.19 Å, all at 4.41 Å and all at 5.42 Å (0.5 μB on Co)", "energy_meV_per_magnetic_atom": -2.0}, {"order": "spins opposed in none of the Co–Co pairs at 4.19 Å, none at 4.41 Å and all at 5.42 Å (0.3 μB on Co)", "energy_meV_per_magnetic_atom": -1.4}, {"order": "no moments", "energy_meV_per_magnetic_atom": 0}]}, "ground_state": {"method": "r²SCAN", "program": "dft", "energy_above_hull_meV_per_atom": 92}, "notes_on_the_results": {"notes": ["By their coarse meshes of k-points, the list's energies can be several meV off.", "Spins are opposed in all of the Co–Co pairs at 4.19 Å and in half at 4.42 Å. The spins form (101) layers 1.4 to 2.0 Å apart, two up and two down.", "This is the lowest state found from 14 collinear starts. The list's distances and energies, per Co, are from rougher runs with fewer k-points, on the structure relaxed from parallel spins. With the two compared states relaxed and with the full k-points, this state lies 50 meV per Co below the state without moments.", "In its magnetic order, a distortion strains the crystal by up to 0.6% and shifts atoms by up to 0.01 Å, which is averaged out in the structure that is given."]}}